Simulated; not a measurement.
{"formula": "ZnBeGe2N4", "space_group": "I-4", "property": "point defect", "of": {"defect": "Li on Zn's site"}, "method": {"name": "r²SCAN supercell at one k-point, searched from several starting structures in PBEsol, corrected for its size, and set against HSE06's band edges", "program": "VASP 6.6.1, with our DFT code for the band edges and the permittivity, and pydefect 0.10.1 for the correction", "known_error": "Twenty-four acceptors' levels were 0.26 eV from measured ones on average, and mostly too deep, and localised holes were up to 0.8 eV too deep; formation energies were 0.5 eV off for Schottky and Frenkel pairs, nearly all in halides, and a like calculation of neutral oxygen vacancies was 0.8 eV off."}, "notes": ["Charges from +1 to −1 were calculated, in a supercell of 80 atoms whose images lie 9.7 Å apart. There, at one mean-value k-point, away from Γ, VASP relaxed seven defect structures with PBEsol, and then, with r²SCAN, the best at each charge that the defect held. A relaxation stops, often at its first step in the second functional, once it is predicted to gain under 4 meV more in the first or 8 meV in the second, and that gain is counted. One that runs out of steps may have up to 50 meV left. The size correction (after Kumagai and Oba) uses a static permittivity of 9.7 to 9.8 by axis.", "The remaining notes are on the crystal's structure and ground state.", "The gap in r²SCAN is typically 20 to 30% too narrow, by our tests."], "caution": "Some of these results are doubtful; see the notes after them.", "structure": {"cell": {"a": 4.352, "c": 8.648}, "sites": [["Zn", "2a", 0, 0, 0], ["Be", "2c", 0, 0.5, 0.25], ["Ge", "2b", 0, 0, 0.5], ["Ge", "2d", 0, 0.5, 0.75], ["N", "8g", 0.2286, 0.2429, 0.3658]], "relaxed_in": "r²SCAN", "starting_structure": "a calculated one from the Open Quantum Materials Database"}, "values": {"host_band_gap_eV": 3.83, "stable_charges": [0, -1], "further_charges_may_be_stable": true, "transition_levels": [{"charges": "0/-1", "above_valence_band_eV": 0.63, "below_conduction_band_eV": 3.2, "kind": "hole localised at the defect"}], "formation_energy_with_fermi_level_at_valence_band_top_eV": {"0": 2.16, "-1": 2.78}, "formation_energy_with_fermi_level_in_mid_gap_eV": 0.87, "growth_for_these_energies": {"chemical_potentials_from_elements_at_0_K_eV": {"Li": -0.93, "Zn": 0.0}, "in_equilibrium_with": ["the phases into which the crystal would decompose, in its place", "elemental Ge", "elemental Zn", "solid ZnGeN₂ from the Materials Project", "solid LiZn₁₃ from the Materials Project"]}, "unpaired_electrons": {"0": 1, "-1": 0}, "capture_of_a_carrier": {"charge_before": 0, "captures": "electron", "zero_phonon_line_eV": 3.2, "relaxation_energy_eV": 0.56, "mean_phonon_energy_meV": 69, "huang_rhys_factor": 8.1, "classical_barrier_to_nonradiative_capture_eV": 3.1, "emission_peak_if_radiative_eV": 2.64, "emission_width_at_300_K_eV": 0.5}}, "ground_state": {"method": "r²SCAN", "program": "our DFT code", "energy_above_hull_meV_per_atom": 38, "magnetic_order": "none"}, "notes_on_the_results": {"notes": ["Aligned by the mean electrostatic potential, HSE06's valence-band top lies 0.63 eV below r²SCAN's, and its conduction-band bottom 0.23 eV above r²SCAN's, whose gap is 2.96 eV with the supercell's settings. Unless it is said below, a deep level stays put while those edges move, so its depth changes by that edge's shift.", "At the level (0/−1) the hole is localised on a single N (one with 1 Be, 2 Ge and 1 Li neighbours). Its energy is taken from the orbital that it empties, in the distorted cell with that orbital filled, since r²SCAN would spread it out, and moves with the valence-band top from r²SCAN to HSE06. It isn't known whether the defect can turn positive, since no starting structure put a second hole into the first one's distortion.", "At a charge of −1, it has 4 N at 1.98 Å, where Zn had 4 N at 2.00 Å. At a charge of 0 the defect has the localised hole. 50% of its orbital is on one N, with 11% on another N nearby. The first N's bond to Be, of 1.76 Å, lengthens by 0.05 Å, its 2 bonds to Ge, of 1.85 Å, lengthen by 0.04 Å, and its bond to Li, of 1.98 Å, lengthens by 0.21 Å.", "By these energies the crystal can't form from N₂ at 1000 K and 1 bar (−1.03 eV for N), so, of the growths that its competing phases allow, the one that needs the least of that gas is taken, whether or not it is the best. These energies put the crystal 38 meV per atom above its competing phases of other formulas, so it is taken as level with them, which narrows the chemical potentials' range or fixes them.", "At a charge of 0 the defect can capture an electron from the conduction-band bottom, which frees 3.20 eV. The atoms then move, by 1.2 amu^½ Å in mass-weighted distance, and give 0.56 eV to phonons, so the emission peaks at 2.64 eV. Of that relaxation, 0.16 eV is the correction for the cell's size, mostly for the ions' polarisation beyond it. The motion and its forces are only those within the cell. By the forces that set off that motion, the phonons' mean energy is 69 meV, and so the Huang–Rhys factor is 8.1. That makes the band 0.46 eV wide at half its height in the cold, and 0.50 eV at 300 K. The two states' parabolas cross 3.1 eV up, which is the classical barrier to capture without light. Any error in HSE06's gap passes into these energies. Stiff modes rule the phonons' mean energy, so the Huang–Rhys factor is a lower bound. In our tests in GaN, this method's emission peaks were 0.15 to 0.9 eV too low.", "With the Fermi level less than 1.04 eV below the conduction-band bottom its energy is below zero, so it would form until it had pushed the Fermi level back.", "Only the nearest neighbours are listed, so longer bonds may be left out. HSE06 often makes so wide a gap too narrow, by a few tenths of an eV or, in the widest, by over 2 eV, so levels may lie further from one edge or both than is given, and one just inside the true gap may be missed. The edges' error also passes into the formation energies of charged states, and of those with a shallow or localised carrier."]}, "run_times": {"this_property": ["Our DFT code, r²SCAN single point (8 atoms, 128 k-points): 4 s on 4 vCPUs (AMD EPYC 9R45).", "Our DFT code, HSE06 single point (8 atoms, 128 k-points): 15 s on 16 vCPUs (AMD EPYC).", "Our DFT code, r²SCAN single point with band energies (8 atoms, 245 k-points, bands at 4 k-points): 8 s on 4 vCPUs (AMD EPYC).", "Our DFT code, r²SCAN DFPT Γ-point phonons, permittivity and Born charges with their ground state (8 atoms, 6×6×6 k-mesh, further k-points of its own for the field's response): 18 s on 16 vCPUs (AMD EPYC).", "pydefect, finite-size charge corrections, 9 runs: 2 to 3 s each on 4 vCPUs (AMD EPYC), summing to 19 s.", "Its runs, timed or not, include those on the perfect crystal, and any on an element, but not those behind its hull of competing phases."]}}